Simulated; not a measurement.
{"formula": "LaSiAs3", "space_group": "Pna2_1", "property": "surface energy and band edges", "of": {"face": "(1 0 0)", "termination": "LaAs (out of La2As3), with As (out of La2As3) at 0.27 Å, Si (out of SiAs) at 0.52 Å, 2 As at 1.96 Å, Si at 2.51 Å, As (out of SiAs) at 2.75 Å, La2As2 (out of La2As3) at 3.08 Å, LaAs2 (out of La2As3) at 3.30 Å and SiAs at 3.60 Å beneath it as cut"}, "method": {"name": "r²SCAN on a slab", "program": "dft"}, "notes": ["The cut isn't flat, but goes round some atoms.", "The cut breaks 10.0 La–As (3.12 to 3.41 Å) and 2.5 Si–As (2.36 to 2.37 Å) bonds per nm², for the two new faces together.", "The slab is bare and stoichiometric. A learned potential (PET-OMat) chose its cut and starting positions, from which r²SCAN relaxed it, with its middle held."], "caution": "Some of these results are doubtful; see the notes after them.", "structure": {"cell": {"a": 6.126, "b": 26.546, "c": 5.998}, "sites": [["La", "4a", 0.0185, 0.091, 0.0006], ["La", "4a", 0.0192, 0.4026, 0.5], ["Si", "4a", 0.0642, 0.7942, 0.0808], ["Si", "4a", 0.1101, 0.2916, 0.0789], ["As", "4a", 0.0128, 0.3736, 0.998], ["As", "4a", 0.0234, 0.7888, 0.4718], ["As", "4a", 0.0227, 0.1233, 0.4979], ["As", "4a", 0.0714, 0.2851, 0.4704], ["As", "4a", 0.1993, 0.5021, 0.2139], ["As", "4a", 0.2011, 0.5021, 0.7936]], "relaxed_in": "r²SCAN", "starting_structure": "a calculated one from the Materials Project", "slab": {"atoms": 80, "thickness_A": 12.3, "surface_cell": {"a": 6.0, "b": 26.55, "gamma": 90.0}}}, "values": {"surface_energy_J_per_m2": null, "ionisation_energy_eV": null, "electron_affinity_eV": null}, "ground_state": {"method": "r²SCAN", "program": "dft", "energy_above_hull_meV_per_atom": 5, "magnetic_order": "none"}, "notes_on_the_results": {"notes": ["More than 3.5 Å below the face, neighbouring atoms move 0.6 Å against each other as the slab relaxes, so it may no longer be a piece of this crystal. So its figures are unreliable, and none is given as a value.", "The remaining notes are on the crystal's structure and ground state.", "Learned potentials relaxed some other structures of this formula and put them higher, and DFT didn't calculate them, so one may still be lower.", "In r²SCAN, a gap as narrow as this crystal's is often half the real one, or less."], "on_the_method": {"known_error": "None applies, since it gives no value."}}, "run_times": {"this_property": ["The learned potential PET-OMat, first guess at the structure, which DFT may not use (40 atoms): 14 s on 4 vCPUs (AMD EPYC).", "The learned potential PET-OMat, screening and relaxations of candidate slabs, 3 runs (at most 128 atoms): from 2.0 min (1 face) to 6.2 min (12 faces) on 16 vCPUs (AMD EPYC), summing to 11 min.", "r²SCAN relaxation in a fixed cell, 9 runs (cell with vacuum): from 54 s (40 atoms, 16 k-points, 6 steps) to 6.1 min (120 atoms, 14 k-points, 4 steps) on 16 vCPUs (AMD EPYC), summing to 23 min.", "r²SCAN single point, 15 runs: from 17 s (40 atoms, 9 k-points, cell with vacuum) to 9.5 min (120 atoms, 30 k-points, cell with vacuum) on 16 vCPUs (AMD EPYC), summing to 29 min.", "r²SCAN single point with band energies, 4 runs: from 24 s (40 atoms, 25 k-points, bands at 1 k-point) to 8.1 min (120 atoms, 10 k-points, bands at 13 k-points, cell with vacuum) on 16 vCPUs (AMD EPYC), summing to 14 min.", "HSE06 single point with band energies, 3 runs (40 atoms, 9 k-points): from 94 s (bands at 4 k-points) to 2.9 min (bands at 12 k-points) on 32 vCPUs (AMD EPYC), summing to 6.8 min.", "HSE06 single point, 3 runs (cell with vacuum): from 2.3 min (40 atoms, 9 k-points) to 9.8 min (80 atoms, 4 k-points) on 16 vCPUs (AMD EPYC), summing to 19 min.", "Together these used 29 vCPU-hours.", "These runs were for 5 cuts of its faces together."]}}